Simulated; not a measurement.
{"formula": "Tl4Ta2Se11", "space_group": "P-1", "property": "band gap", "method": {"name": "HSE06, without phonons or spin–orbit coupling, but for the values that name the coupling", "program": "dft", "known_error": "In our tests on 150 semiconductors to which it gave 1 to 4 eV, HSE06 missed the measured gap by 0.3 eV on average, and was up to about 1 eV too narrow in ionic ones."}, "notes": ["HSE06's band edges were sought on its k-mesh, at points where the ground state's bands lie at or near their edges, and where its own levels pointed to a narrower gap. So a place that symmetry doesn't fix is usually taken from those bands, and is only rough.", "The change that spin–orbit coupling makes to the gap is from HSE06 made self-consistent with it.", "Coordinates of k are in the reciprocal axes of the conventional cell."], "values": {"band_gap_eV": 1.63, "gap_type": "indirect", "valence_top_at": "near k = (−0.06, 0.42, 0.29)", "conduction_bottom_at": "near k = (0.25, 0.55, 0.41)", "least_direct_gap_eV": 1.69, "least_direct_gap_at": "near k = (−0.16, 0.44, 0.47)", "band_gap_with_spin_orbit_eV": 1.58, "least_direct_gap_with_spin_orbit_eV": 1.64}, "structure": {"cell": {"a": 7.945, "b": 9.168, "c": 13.774, "alpha": 73.03, "beta": 89.31, "gamma": 85.92}, "sites": [["Tl", "2i", 0.0087, 0.2796, 0.3867], ["Tl", "2i", 0.256, 0.5888, 0.919], ["Tl", "2i", 0.2882, 0.0211, 0.9284], ["Tl", "2i", 0.4422, 0.2389, 0.5151], ["Ta", "2i", 0.1618, 0.8915, 0.3106], ["Ta", "2i", 0.3791, 0.6305, 0.1986], ["Se", "2i", 0.0497, 0.3107, 0.6186], ["Se", "2i", 0.0974, 0.5517, 0.1499], ["Se", "2i", 0.1061, 0.9237, 0.7461], ["Se", "2i", 0.1065, 0.8179, 0.128], ["Se", "2i", 0.1483, 0.1463, 0.1659], ["Se", "2i", 0.2289, 0.9624, 0.4615], ["Se", "2i", 0.2378, 0.5962, 0.3915], ["Se", "2i", 0.374, 0.5108, 0.6837], ["Se", "2i", 0.4483, 0.3378, 0.253], ["Se", "2i", 0.4739, 0.8696, 0.2507], ["Se", "2i", 0.4779, 0.2929, 0.9651]], "relaxed_in": "r²SCAN+rVV10", "starting_structure": "a measured one from the Crystallography Open Database"}, "ground_state": {"method": "r²SCAN+rVV10", "program": "dft", "energy_above_hull_meV_per_atom": 0, "band_gap_eV": 1.2, "band_gap_with_spin_orbit_eV": 1.16, "magnetic_order": "none"}, "notes_on_the_results": {"notes": ["At their nearest, the two edges' k-points lie 0.21 Å⁻¹ apart."]}, "run_times": {"this_property": ["HSE06 single point with band energies, 2 runs (34 atoms, 6 k-points): 70 s (bands at 3 k-points) and 92 s (bands at 10 k-points) on 32 vCPUs (Intel Xeon).", "HSE06+SOC single point with band energies (34 atoms, 6 k-points, bands at 3 k-points): 15 min on 32 vCPUs (Intel Xeon).", "Together these used 9.2 vCPU-hours."]}}